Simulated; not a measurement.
{"formula": "Ta2FePdSn2", "space_group": "I-42d", "property": "band gap", "method": {"name": "HSE06, without phonons or spin–orbit coupling, but for the values that name the coupling", "program": "dft", "known_error": "In our tests on eight compounds of Cr, Fe, Co or Ni without moments, HSE06's gap was always wider than the measured one, by 0.5 to 2.3 eV, about as much as it lay above plain r²SCAN's."}, "notes": ["HSE06's band edges were sought on its k-mesh, at points where the ground state's bands lie at or near their edges, and where its own levels pointed to a narrower gap. So a place that symmetry doesn't fix is usually taken from those bands, and is only rough.", "The change that spin–orbit coupling makes to the gap is from HSE06 made self-consistent with it.", "Coordinates of k are in the reciprocal axes of the conventional cell.", "The remaining notes are on the crystal's structure and ground state.", "r²SCAN puts the magnetic metals Cr, Fe and Co too low in energy beside many of their compounds, so one that has been made can seem unstable, most of all where that element is among its competing phases."], "values": {"band_gap_eV": 1.0, "gap_type": "indirect", "valence_top_at": "zone-boundary point k = (0.5, 0.5, 0)", "conduction_bottom_at": "near k = (0, 0, 0.81)", "least_direct_gap_eV": 1.41, "least_direct_gap_at": "Γ", "band_gap_with_spin_orbit_eV": 0.94, "least_direct_gap_with_spin_orbit_eV": 1.33}, "structure": {"cell": {"a": 6.09, "c": 12.065}, "sites": [["Ta", "8d", 0.2307, 0.25, 0.125], ["Fe", "4a", 0, 0, 0], ["Pd", "4b", 0, 0, 0.5], ["Sn", "8d", 0.7572, 0.25, 0.125]], "relaxed_in": "r²SCAN", "starting_structure": "a calculated one from the Open Quantum Materials Database"}, "ground_state": {"method": "r²SCAN", "program": "dft", "energy_above_hull_meV_per_atom": 71, "band_gap_eV": 0.79, "band_gap_with_spin_orbit_eV": 0.75, "magnetic_order": "none"}, "run_times": {"this_property": ["HSE06 single point with band energies, 2 runs (12 atoms): 13 s (16 k-points, bands at 1 k-point) and 42 s (75 k-points, bands at 5 k-points) on 16 vCPUs (AMD EPYC).", "HSE06+SOC single point with band energies (12 atoms, 16 k-points, bands at 1 k-point): 1.7 min on 16 vCPUs (AMD EPYC).", "Together these used 42 vCPU-minutes."]}}